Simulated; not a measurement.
{"formula": "Ag2SO4", "space_group": "Fddd", "property": "relaxed structure and ground state", "method": {"name": "BLYP", "program": "dft", "in_general": "The crystal is relaxed with density functional theory in a plane-wave PAW code, using BLYP, a GGA functional, with spin. DFT starts from a learned potential's guess (PET-MAD or PET-OMat) where that lies near the starting structure, and from the starting structure too where the guess goes far. A few collinear magnetic orders are tried wherever a moment survives, and the relaxation keeps the starting symmetry unless such an order lowers it. All this is at 0 K, for perfectly ordered crystals, without zero-point energy, spin–orbit coupling, a Hubbard U or long-range dispersion forces."}, "values": {"volume_Å3_per_atom": 16.47, "density_g_per_cm3": 4.49, "formation_energy_eV_per_atom": -0.834, "band_gap_eV": 1.33, "least_direct_gap_eV": 1.33, "magnetic_order": "none"}, "structure": {"origin_choice": 2, "cell": {"a": 5.133, "b": 12.219, "c": 14.706}, "sites": [["Ag", "16g", -0.125, 0.375, 0.0646], ["S", "8a", 0.125, 0.125, 0.125], ["O", "32h", 0.0433, 0.3046, 0.4353]], "relaxed_in": "BLYP", "starting_structure": "a measured one from the Crystallography Open Database", "before_relaxation": {"space_group": "Fddd", "origin_choice": 2, "cell": {"a": 5.796, "b": 10.224, "c": 12.667}, "sites": [["Ag", "16f", 0.125, 0.4437, 0.125], ["S", "8a", 0.125, 0.125, 0.125], ["O", "32h", 0.0192, 0.2888, 0.4429]]}}, "measured": ["The calculation began from the structure of COD 1509700 (Brese et al., Journal of Solid State Chemistry, 1990, doi:10.1016/0022-4596(90)90310-T)."], "notes_on_the_results": {"notes": ["Relaxed Ag₂SO₄: space group Fddd, 14 atoms in the primitive cell, 16.47 Å³ per atom, 4.49 g/cm³", "Neighbours: Ag has 4 O (2 at 2.23 and 2 at 2.69 Å, the nearest two 180° apart) and 2 Ag at 3.12 Å [AgO₄, with angles of 79, 90, 101 and 180°]. S has 4 O at 1.51 Å. O has 1 S at 1.51 Å and 2 Ag at 2.23 and 2.69 Å.", "The strongest bonds, judged by their lengths, form layers, and the shortest contact between those is Ag–O at 2.69 Å. The longer bonds between the layers would make it count as three-dimensional if all were about 0.1 Å shorter, so calling it layered says little about how firmly the layers hold.", "DFT ends in this structure from a learned potential's guess, which lay near the starting structure.", "Formation energy: −0.834 eV per atom, from fcc Ag (space group Fm-3m), orthorhombic S₈ (space group Fddd) and O₂ molecules.", "Magnetism: no moments survive from a start with parallel spins.", "Band gap (BLYP): 1.33 eV, direct, at Γ."]}, "run_times": {"this_calculation": ["BLYP single point (14 atoms, 4×4×4 k-mesh, spin-polarised): 28 s on 4 vCPUs (Intel Xeon).", "BLYP relaxation, 2 runs (14 atoms): 20 s (45 k-points, 5 steps) and 49 s (4×4×4 k-mesh, 14 steps) on 4 vCPUs (Intel Xeon).", "BLYP relaxation (14 atoms, 192 k-points, 2 steps): 8 s on 16 vCPUs (Intel Xeon).", "BLYP single point with band energies, 2 runs (14 atoms, 45 k-points): 9 s (bands at 18 k-points) and 17 s (bands at 57 k-points) on 4 vCPUs (Intel Xeon).", "Together these used 10 vCPU-minutes."]}}